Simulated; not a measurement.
{"formula": "Nd3Te4", "space_group": "I-43d", "property": "electric field gradients and quadrupole couplings", "method": {"name": "r²SCAN+rVV10", "program": "our DFT code", "known_error": "In our tests on 74 crystals, 83 quadrupole couplings of various elements lay typically 10% from the measured ones, and within 25% four times in five, though small ones can be far off."}, "notes": ["The gradients are for atoms at rest. Vzz is the tensor's principal value of largest size.", "Spin–orbit coupling is left out, which can move the gradients at and beside Te. In our tests it moved some heavy elements' by next to nothing, and Bi's in Bi₂Se₃ by over half.", "In our tests on five metals of lanthanides with 4f in the core, each relaxed in both codes, our DFT code's and VASP's gradients at atoms other than the lanthanide and Pt differed by up to a quarter, and small ones and their asymmetries by more.", "The remaining notes are on the crystal's structure and ground state.", "Nd is calculated as trivalent, with its 4f electrons held in the core, so their moment and levels are left out. Its PAW file is pslibrary's, regenerated with an added f projector that was set by agreement with VASP.", "The ground state's values with spin–orbit coupling are our DFT code's without it, plus the changes that VASP finds in r²SCAN, since our DFT code can't add it with our PAW files that hold 4f electrons in the core."], "values": {"sites": {"Nd": {"Vzz_1e21_V_per_m2": null}, "Te": {"Vzz_1e21_V_per_m2": 3.26, "asymmetry": 0.0, "Vzz_axis": "along ⟨111⟩"}}}, "structure": {"cell": {"a": 9.501}, "sites": [["Nd", "12a", 0.375, 0, 0.25], ["Te", "16c", 0.0743, 0.0743, 0.0743]], "relaxed_in": "r²SCAN+rVV10", "starting_structure": "a measured one from the Crystallography Open Database"}, "ground_state": {"method": "r²SCAN+rVV10", "program": "our DFT code", "energy_above_hull_meV_per_atom": 41, "magnetic_order_without_4f_moments": "none"}, "notes_on_the_results": {"notes": ["In 10²¹ V/m², Vzz comes out as +5.66 (asymmetry 0.00) at Nd. That isn't given as a value, since the 4f electrons are frozen as a round shell, which leaves out their own gradient.", "Among the atoms of Te, Vzz lies along 4 different directions.", "By Löwdin's projections, Te's p orbital along the axis of Vzz holds 1.51 electrons, and the two across it 1.53 each on average. These counts move charge from anions to cations, so they compare only between sites with like neighbours, and to about 0.03 electron. In our tests an imbalance of under 0.2 electron followed the gradient poorly."]}, "run_times": {"this_property": ["Our DFT code, r²SCAN+rVV10 single point with electric field gradients (14 atoms, 8×8×8 k-mesh): 18 s on 16 vCPUs (AMD EPYC).", "Our DFT code, r²SCAN+rVV10 single point with electric field gradients (14 atoms, 6×6×6 k-mesh): 28 s on 4 vCPUs (AMD EPYC).", "Our DFT code, r²SCAN+rVV10 single point (14 atoms, 6×6×6 k-mesh): 47 s on 4 vCPUs (AMD EPYC).", "Together these used 9.8 vCPU-minutes."]}}